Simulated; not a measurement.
{"formula": "Sr3Au4Al4", "space_group": "I-43m", "property": "electric field gradients and quadrupole couplings", "method": {"name": "r²SCAN", "program": "dft", "known_error": "These runs use's own PAW data, which differ from the ground state's."}, "notes": ["The gradients are for atoms at rest. Vzz is the tensor's principal value of largest size. A coupling is the size of eQVzz/h, for the isotope's tabulated quadrupole moment Q (Stone, IAEA, INDC(NDS)-0833, 2021).", "Spin–orbit coupling is left out, which can move the gradients at and beside Au. In our tests it moved some heavy elements' by next to nothing, and Bi's in Bi₂Se₃ by over half."], "caution": "Some of these results are doubtful; see the notes after them.", "values": {"sites": {"Sr": {"Vzz_1e21_V_per_m2": -6.21, "asymmetry": 0.0, "isotope": "87Sr", "quadrupole_coupling_size_MHz": 45.8, "highest_NQR_line_MHz": 7.64}, "Au": {"Vzz_1e21_V_per_m2": -21.3, "asymmetry": 0.0, "Vzz_axis": "along ⟨111⟩ (towards a neighbouring Al)", "isotope": "197Au", "quadrupole_coupling_size_MHz": 282, "highest_NQR_line_MHz": 141}, "Al": {"Vzz_1e21_V_per_m2": -0.63, "asymmetry": 0.0, "isotope": "27Al", "quadrupole_coupling_size_MHz": 2.23, "highest_NQR_line_MHz": 0.669}}}, "structure": {"cell": {"a": 8.019}, "sites": [["Sr", "6b", 0, 0.5, 0.5], ["Au", "8c", 0.1893, 0.1893, 0.1893], ["Al", "8c", 0.3702, 0.3702, 0.3702]], "relaxed_in": "r²SCAN", "starting_structure": "a calculated one from the Alexandria database"}, "ground_state": {"method": "r²SCAN", "program": "dft", "energy_above_hull_meV_per_atom": 2, "magnetic_order": "none"}, "notes_on_the_results": {"notes": ["Among the atoms of Au, Vzz lies along 4 different directions.", "By Löwdin's projections in the DFT code, Au's d orbitals hold 9.59 electrons, and dxy + dx²−y² − (dxz + dyz)/2 − dz² is +0.08, with z along the axis of Vzz. These counts move charge from anions to cations, so they compare only between sites with like neighbours, and to about 0.03 electron. A positive imbalance makes Vzz more positive, but uneven p orbitals, which aren't counted, often outweigh it.", "The gradient at Au is less sure than the known error says. Those of linear gold(I) were 11 to 38% too small, and those of square-planar gold(III) up to 1.9 mm/s off, most of all where the measured one is near zero.", "At Sr and Al, a coarser mesh of k-points may change the gradient by up to a quarter, or by 0.04 × 10²¹ V/m² where it is small.", "The remaining notes are on the crystal's structure and ground state.", "Spin–orbit coupling takes the ground state's density of states at the Fermi level from 0.76 to 0.59 per eV per atom. So large a change may come from a sharp peak, and is then unreliable."]}, "run_times": {"this_property": ["r²SCAN single point with electric field gradients (11 atoms, 9×9×9 k-mesh): 40 s on 4 vCPUs (Intel Xeon).", "r²SCAN single point with electric field gradients on a coarser k-mesh as a check (11 atoms, 7×7×7 k-mesh): 22 s on 4 vCPUs (Intel Xeon).", "r²SCAN single point (11 atoms, 7×7×7 k-mesh): 17 s on 4 vCPUs (AMD EPYC).", "Together these used 5.3 vCPU-minutes."]}}